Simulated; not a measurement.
{"material": "amorphous Hf₆₆Ta₃₄ oxide", "family": "amorphous high-κ oxides", "design": {"base": "Hf", "second": "Ta", "second_percent": 34, "third": null, "third_percent": 0, "fourth": null, "fourth_percent": 0, "nitrogen": 0}, "nominal_atomic_percent": {"Hf": 20.82, "O": 68.45, "Ta": 10.73}, "method": "The learned potential PET-MAD-S 1.6 cooled 6 melts of about 99 atoms (starting temperature 4400 to 4500 K) at 96 to 99 K/ps, with its pressure corrected to DFT's, to 45% of their starting temperature, and then to 300 K in a few ps. r²SCAN+rVV10 then relaxed each glass's atoms and volume at 0 K. Springs kept the hot anions from pairing. So fast a quench leaves more disorder than a real glass has, and the composition may really crystallise or unmix. VASP then calculated the cells in r²SCAN+rVV10 at one k-point, without spin. A cell counts as relaxed if no force is over 0.15 eV/Å. A learned potential proposes how the ions follow a strain or a field, and directions in which it slides are pinned. That can leave one cell's modulus a fifth too high. The moduli are Voigt's averages, an upper bound. Neighbours are counted within 1.32 times the cation's usual distance to its three nearest anions, and their means are over the cations. The mean bond length averages each kind of bond's median. The formation energy is from the elements' crystals and molecules, whose runs had their own cutoff and k-meshes, with no correction. The electrons' responses are plain r²SCAN's. The spectrum is of independent electrons on a finer mesh, with the empty bands raised by HSE06's shift. Tauc's line is fitted where α is 30,000 to 200,000 per cm, and no gap is given where it ends well below the cells' lowest transitions. The index is at 633 nm, from ε∞ in a finite field, with that spectrum's dispersion.", "check_against_measurements": {"summary": "Against measurements on dense films and bulk glasses of oxides and oxynitrides, this method's mean error, and its root-mean-square error in a change, were: density 1% low and 5% (45 cases); Young's modulus 18% low and 21% (29 cases); index 1% high and 3% (34 cases); dielectric constant κ 3% low and 37% (76 cases); Tauc gap 13% low and 23% (31 cases, and 1 with no value). Over amorphous materials of all sorts, they were 1% high and 2% for 50 bond lengths, and 1% high and 13% for 53 coordination numbers. No formation energy or thermal conductivity was compared.", "properties": {"density": {"bar": "met", "least_change_taken_as_resolved": "12%"}, "Young's modulus": {"bar": "missed, with an error in a change of 21% (23% among films), against a bar of 11% and 64% for predicting no change", "least_change_taken_as_resolved": "26%"}, "refractive index": {"bar": "missed, with an error in a change of 4.1% among films, against a bar of 3.5% and 19% for predicting no change", "least_change_taken_as_resolved": "7%"}, "dielectric constant κ": {"bar": "missed, with an error in a change of 37% (45% among films), against a bar of 15% and 90% for predicting no change", "least_change_taken_as_resolved": "57%"}, "Tauc gap": {"bar": "missed, with an error in a change of 23%, against a bar of 9% and 39% for predicting no change", "least_change_taken_as_resolved": "26%"}, "mean bond length": {"bar": "missed, with an error in a change of 2.7% among films, against a bar of 2% and 22% for predicting no change", "least_change_taken_as_resolved": "4%"}, "mean coordination number": {"bar": "missed, with an error in a change of 13% (15% among films), against a bar of 10% and 69% for predicting no change", "least_change_taken_as_resolved": "17%"}}}, "density_g_per_cm3": {"mean": 8.992, "standard_error": 0.107, "cells": 6}, "youngs_modulus_gpa": {"mean": 130.582, "standard_error": 7.416, "cells": 6}, "refractive_index": {"mean": 2.111, "standard_error": 0.016, "cells": 4}, "static_dielectric_constant": {"mean": 18.66, "standard_error": 0.283, "cells": 4}, "tauc_gap_ev": {"mean": 4.853, "standard_error": 0.034, "cells": 4}, "mean_coordination": {"mean": 6.207, "standard_error": 0.063, "cells": 6}, "mean_bond_length_angstrom": {"mean": 2.067, "standard_error": 0.002, "cells": 6}, "formation_energy_ev_per_atom": {"mean": -3.469, "standard_error": 0.011, "cells": 6}, "reuss_lower_bound_on_youngs_modulus_gpa": 111.668, "neighbours": {"Hf": {"O": {"number": 6.363, "median_distance_angstrom": 2.106}}, "O": {"Hf": {"number": 1.934, "median_distance_angstrom": 2.106}, "Ta": {"number": 0.926, "median_distance_angstrom": 1.988}}, "Ta": {"O": {"number": 5.906, "median_distance_angstrom": 1.988}}}, "spectrum": {"note": "Near and below the gap it includes the defect states that so fast a quench leaves.", "photon_energy_ev": [3.9, 4.4, 4.9, 5.4, 5.9, 6.4, 6.9, 7.4, 7.9], "epsilon_2": [0.0, 0.0, 0.044, 0.419, 1.412, 2.679, 4.086, 4.944, 5.249]}, "notes_on_the_results": {"remarks": ["HSE06's highest filled and lowest empty levels at Γ, which may be a defect's, lie 4.74, 4.78, 4.87, 4.96 eV apart in the cells. It puts the six levels on each side of the gap 1.09 eV further apart, on average, than r²SCAN does.", "Tauc's line is fitted to the cells' mean r²SCAN spectrum of independent electrons, raised by that much, where α is 30,000 to 200,000 cm⁻¹. α first reaches 10,000 cm⁻¹ at 5.05 eV and 100,000 cm⁻¹ at 5.70 eV.", "The cells' own indices are 2.146, 2.094, 2.127, 2.077, and those cells' mean density is 8.932 g/cm³."]}, "run_times": ["melt and quench on the learned potential PET-MAD-S 1.6 (with VASP's single points, to correct its pressure), 4 runs (98 atoms): 5,682 to 8,056 s each on 4 vCPUs (AMD EPYC).", "r²SCAN+rVV10 relaxation in VASP, 6 runs (98 to 102 atoms): 332 to 3,121 s each on 16 vCPUs (AMD EPYC, Intel Xeon).", "r²SCAN response to a field in VASP, 4 runs (98 to 102 atoms): 885 to 1,784 s each on 16 vCPUs (AMD EPYC, Intel Xeon).", "r²SCAN+rVV10 force constants in VASP, 4 runs (98 to 102 atoms): 463 to 785 s each on 16 vCPUs (AMD EPYC, Intel Xeon).", "r²SCAN+rVV10 elastic constants in VASP, 6 runs (98 to 102 atoms): 761 to 1,495 s each on 16 vCPUs (AMD EPYC, Intel Xeon).", "HSE06 levels in VASP, 4 runs (98 to 102 atoms): 198 to 486 s each on 16 vCPUs (AMD EPYC, Intel Xeon).", "r²SCAN optical spectrum in VASP, 4 runs (98 to 102 atoms): 645 to 809 s each on 16 vCPUs (AMD EPYC, Intel Xeon).", "melt and quench on the learned potential PET-MAD-S 1.6, 2 runs (102 atoms): 5,418 to 5,732 s each on 4 vCPUs (Intel Xeon)."]}